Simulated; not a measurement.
{"formula": "Sr2CuInO3S", "space_group": "P4/nmm", "property": "Seebeck coefficient against doping and temperature", "of": {"carriers": "holes"}, "method": {"name": "Boltzmann equation at a constant relaxation time, on HSE06's bands with spin–orbit coupling, as our own script fitted them to its levels and r²SCAN's", "program": "The DFT code and BoltzTraP2 26.3.1", "known_error": "In our only tests with gaps over 1 eV in r²SCAN, on three oxides and TiCoSb, whose gaps reach 2.2 eV, it fell short of all 14 measured coefficients, typically by a third. Our checks add no k-points between the lines that a note describes, so a value can occasionally be off by several times what they show, above all where many bands cross near an edge, as in a supercell."}, "notes": ["Each mass is that of one parabolic band with as many holes and the same conductivity or Seebeck coefficient.", "While one sign of carrier conducts, the coefficient depends on how the relaxation time changes with energy, and not on its length. The second set of values has scattering in proportion to the density of states, which in doped crystals missed measurements by more, nearly always falling short, and sometimes had the wrong sign.", "The highest power factor is sought among the dopings of 10¹⁷ to 10²¹ per cm³ that give the coefficient the carriers' own sign, and leave the Fermi level within 0.5 eV of the gap.", "Doping only moves the Fermi level in the static crystal's bands, which is crude at 10²¹ per cm³. Phonon drag and polarons are left out, and whether the crystal can be so doped or so heated isn't calculated.", "The remaining notes are on the crystal's structure and ground state.", "r²SCAN puts Cu's and Ag's filled d levels too high, so such a compound's gap is typically 0.8 to 1.5 eV too narrow, and can close."], "caution": "Some of these results are doubtful; see the notes after them.", "structure": {"origin_choice": 2, "cell": {"a": 4.09, "c": 15.518}, "sites": [["Sr", "2c", 0.25, 0.25, 0.1767], ["Sr", "2c", 0.25, 0.25, 0.4132], ["Cu", "2a", 0.75, 0.25, 0], ["In", "2c", 0.25, 0.25, 0.6998], ["O", "2c", 0.25, 0.25, 0.5651], ["O", "4f", 0.75, 0.25, 0.276], ["S", "2c", 0.25, 0.25, 0.9158]], "relaxed_in": "r²SCAN", "starting_structure": "a calculated one from the Materials Cloud three-dimensional crystals database, as copied in the data set Massive Atomic Diversity"}, "values": {"net_doping_per_cm3": [1e+18, 1e+19, 1e+20, 1e+21], "seebeck_coefficient_microvolt_per_K": {"300 K": [599, 401, 205, 41], "600 K": [662, 464, 266, 76], "900 K": [697, 499, 301, 109]}, "seebeck_coefficient_with_scattering_by_density_of_states_microvolt_per_K": {"300 K": [583, 385, 193, 34], "600 K": [650, 452, 255, 59], "900 K": [679, 481, 282, 80]}, "seebeck_coefficient_by_axis_microvolt_per_K": {"a": {"300 K": [599, 401, 205, 41], "600 K": [662, 464, 266, 76], "900 K": [697, 499, 301, 109]}, "c": {"300 K": [null, null, null, null], "600 K": [null, null, null, null], "900 K": [null, null, null, null]}}, "conductivity_over_relaxation_time_1e18_per_ohm_m_s": {"300 K": [0.022, 0.22, 2.2, 20], "600 K": [0.021, 0.21, 2.1, 19], "900 K": [0.019, 0.19, 1.9, 17]}, "conductivity_over_relaxation_time_by_axis_1e18_per_ohm_m_s": {"a": {"300 K": [0.033, 0.33, 3.2, 30], "600 K": [0.031, 0.31, 3.1, 28], "900 K": [0.029, 0.29, 2.9, 26]}, "c": {"300 K": [null, null, null, null], "600 K": [null, null, null, null], "900 K": [null, null, null, null]}}, "fermi_level_below_the_valence_band_top_eV": {"300 K": [-0.12, -0.06, 0.01, 0.17], "600 K": [-0.29, -0.17, -0.04, 0.16], "900 K": [-0.47, -0.29, -0.11, 0.15]}, "conductivity_mass_in_electron_masses": {"300 K": [1.3, 1.3, 1.3, 1.4], "600 K": [1.4, 1.4, 1.4, 1.5], "900 K": [1.4, 1.4, 1.5, 1.6]}, "seebeck_mass_in_electron_masses": {"300 K": [2.3, 2.3, 2.2, 1.4], "600 K": [1.8, 1.8, 1.8, 1.3], "900 K": [1.6, 1.6, 1.6, 1.3]}, "highest_power_factor_over_relaxation_time_1e10_W_per_m_K2_s": {"300 K": 9.5, "600 K": 18, "900 K": 25}, "doping_at_that_power_factor_per_cm3": {"300 K": 2e+20, "600 K": 3e+20, "900 K": 4e+20}, "seebeck_coefficient_at_that_power_factor_microvolt_per_K": {"300 K": 164, "600 K": 171, "900 K": 177}, "gap_of_these_bands_eV": 2.0}, "ground_state": {"method": "r²SCAN", "program": "dft", "energy_above_hull_meV_per_atom": 68, "magnetic_order": "none"}, "notes_on_the_results": {"notes": ["The bands are r²SCAN's, corrected by a fit to HSE06's own levels at 36 k-points. Near the edges the fit misses a point that is left out of it by about 1 meV, on average.", "The bands have a gap of 2.00 eV, against a gap of 1.18 eV in r²SCAN with spin–orbit coupling.", "The sums count the calculated bands' states within 1.2 eV of the band edges, with BoltzTraP2's limit on the Fermi function's argument (fd._FD_XMAX) set to 60. For the second set, our script finds the mean squared velocity at each energy in bins of 0.005 meV, on up to eight randomly shifted k-meshes.", "BoltzTraP2 interpolated the bands from 150 k-points that symmetry leaves distinct, and misses further points near the edges by about 1 meV. The crystal's lattice planes lie up to 15.5 Å apart, so each k-point near a band edge was put on a line of 12 across the zone, at right angles to those planes. As a check, the sums were repeated with lines of half as many, and with a Fourier series that is smoother from one line to the next, each time with other random shifts. That changes the given tables of Seebeck coefficients and conductivities by 4% or less, with a coefficient's size taken as at least 86 μV/K and at most 500. Any that it changes by over 5%, or doesn't give, is null, as is an axis's coefficient wherever its conductivity is. So is any mass or power factor that rests on one, or itself changes by over 10%, or whose best doping isn't settled. The values along an axis are null wherever it conducts under 2% as well as the best, since the fit's errors of a few meV can exceed the bands' own dispersion along it.", "The values without an axis are for grains of all orientations side by side. It can conduct under 5% as well along c as it does at best, so the coefficient there is of little use."]}, "run_times": {"this_property": ["r²SCAN+SOC single point with band energies, 5 runs (16 atoms, 32 k-points): from 12 s (bands at 6 k-points) to 38 s (bands at 78 k-points) on 16 vCPUs, summing to 2.0 min.", "Gaussian-process model of a hybrid's correction to the bands, 3 runs: 1 s each on 4 vCPUs (AMD EPYC), summing to 3 s.", "HSE06+SOC single point with band energies, 2 runs (16 atoms, 16 k-points, light settings): 2.3 min (bands at 12 k-points) and 4.0 min (bands at 18 k-points) on 16 vCPUs (AMD EPYC).", "BoltzTraP2, band interpolation and Boltzmann transport, 3 runs (16 atoms, 6 bands): from 10 s (99 irreducible k-points) to 11 s (150 irreducible k-points) on 4 vCPUs (Intel Xeon), summing to 31 s.", "Together these used 2.3 vCPU-hours."]}}